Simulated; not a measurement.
{"title": "HF breaking the Si–O back bond of (*O)₃SiF, with a second HF as the proton's relay, on α-cristobalite SiO₂(101) with 4.9 F per nm²", "sort": "cleavage of a back bond", "process": "chemical etching, by neutral molecules or atoms in a vacuum, with no ions, light or solvent", "equation": "(*O)₃SiF + HF(g) + HF(g) → (*O)₂SiF₂ + *OH + HF(g)", "notation": "A star marks an atom that is bound to the rest of the solid, a dot a dangling bond, and (g) one molecule or atom in the gas.", "surface": "α-cristobalite SiO₂(101) with 4.9 F per nm².", "molecules": ["HF, hydrogen fluoride"], "series": [{"series": "A molecule breaks one of a surface atom's bonds (the etchant: HF; the surface: α-cristobalite SiO₂(101) with 4.9 F per nm²; the site: 1; the bond: to *O (a back bond); the atom's end groups: F; the atom's bonds to the solid: 3)", "what_changes": "the proton's relay", "here": "HF"}, {"series": "A molecule breaks one of a surface atom's bonds (the etchant: HF; the proton's relay: HF; the atom's end groups: F; the atom's bonds to the solid: 3; the kind of bond: one to the solid)", "what_changes": "the surface and its site, and where an atom has unlike bonds the one that breaks", "here": "α-cristobalite SiO₂(101) with 4.9 F per nm²; site 1; (*O)₃SiF; bond to *O (a back bond)"}, {"series": "A molecule breaks one of a surface atom's bonds (the etchant: HF; the proton's relay: HF; the surface: α-cristobalite SiO₂(101) with 4.9 F per nm²; the site: 1; the atom's end groups at first: F; the kind of bond: one to the solid; the earlier steps' gas: HF)", "what_changes": "the number of earlier steps on that atom", "here": "0, (*O)₃SiF, bond to *O (a back bond)"}], "method": {"slab": "The slab was cut from the bulk crystal, with two sheets of tetrahedra. Its lowest layers are held at the bulk's places, and their cut bonds are capped with H. Its top was annealed with the learned potential PET-MAD-S 1.6, and r²SCAN+rVV10 then chose among several forms. For this record DFT relaxed all but the 40 held atoms of the slab's 104 (Si₃₂H₈O₅₆F₈), in a periodic cell of 12.86 by 12.86 Å at 99° (1.63 nm²) that is 22.5 Å high. The cell's sides and the held atoms' places were set beforehand, with our DFT code, another plane-wave PAW code.", "dft": "Plane-wave PAW DFT in VASP 6.6.1, with a cutoff of 500 eV, the Γ point alone, Gaussian smearing of 0.01 eV and a dipole correction. Each gas is one molecule in a box, at the same cutoff. The PAW datasets are VASP's F_GW_new, H_GW, O_GW_new and Si, whose projectors are applied in real space on slabs. Structures were converged on r²SCAN+rVV10's own forces, to 0.03 eV/Å unless a doubt says otherwise, by our optimiser, in which a learned potential only chooses the next point. Each energy is then a single point from a fresh start, with its total moment held at a whole number. Where a closed shell on a slab had orbitals that polarise easily, or a narrow gap, a start with opposed moments was tried too, and a triplet if that won, if the gap was narrow or, in r²SCAN+rVV10, if one atom had filled and empty levels close together. A molecule with a small gap was tried at other total moments. Other methods began from r²SCAN+rVV10's moments, and on a slab kept an open shell's total. The lowest state is given, and that search can miss a lower one. The values in HSE06-D3(BJ), rev-vdW-DF2 and RPBE are such single points on r²SCAN+rVV10's structures, and not those methods' own minima or saddles. RPBE has no dispersion term, so can put a state that dispersion binds, as it does a large adsorbed molecule, far too high. Short launches in RPBE start each run, seed its spins, and print the charges of r²SCAN+rVV10's orbitals, which they then hold still. Their energies and forces, of which VASP can warn, aren't used. HSE06's exact exchange is on VASP's coarser grid (PRECFOCK = Fast), which by an estimate puts about 1% of such cases off by 0.02 to 0.05 eV, or over 10% of a small value.", "search": "Paths were searched with the potential PET-MAD (PET-MAD-S 1.6, learned from r²SCAN without spin), with D3(BJ) added. From 3 choices of reacting atoms it relaxed 170 poses with the bonds half made, tried to climb from 20 of them to saddles, and drove the bonds from 16 other starts, and found 36 paths, repeats included. 5 of the lowest paths were then tried in DFT. The record gives one that runs downhill from the gas if there is one, and otherwise the lowest, preferring those without side reactions. Each saddle has a negative curvature in DFT, and was followed down on both sides. A lower path, or another reaction altogether, may exist. Any barrier between the gas and the path's start wasn't searched for in DFT. Beside those counts, a second search from 32 new starts, with another learned potential, offered DFT two further paths. The path that is given came from it. The lowest product was also sought by a second search, from new starts. Adsorbed forms were then sought again, by 236 relaxations on PET-MAD, this time also keeping those in which a proton passes to a base. DFT relaxed none of the new forms.", "clusters": "A value “on a cluster” is the slab's in HSE06-D3(BJ), plus the named method's less HSE06-D3(BJ)'s on H7F3O3Si2, which is cut from each structure around the reacting atoms, with H on its 5 cut bonds. A gas is its own cluster. Those runs are PySCF's, all-electron and scalar-relativistic (X2C), with density fitting and no counterpoise correction. The functionals are in x2c-TZVPPall with added diffuse functions, and the VV10 and rVV10 terms are evaluated on densities that were converged without them. CCSD(T) is on restricted Hartree–Fock orbitals in x2c-TZVPPall, with a frozen core, and without the empty natural orbitals that MP2 and HSE06 hardly fill. MP2 adds those orbitals and the step to x2c-QZVPPall with diffuse functions, without extrapolating. Whatever the cluster leaves out, such as most of a molecule's binding by dispersion, stays the hybrid's. As a test of the cut, the change from r²SCAN+rVV10 to HSE06-D3(BJ) in the barrier differs by 0.07 eV between cluster and slab, or 8% of that value. In six steps of deposition, ωB97M-V's values on a cluster lay a mean 0.07 eV (6%) from its values on the whole slab in our DFT code, mostly binding more, and 0.19 eV (25%) for one adsorption.", "zero_point_terms": "They are harmonic, from the vibrations of 10 atoms at and around the reacting bonds, with all the others held. DFT's are from central differences of 0.03 Å, which soften the turning of an X–H, so that a free H₂'s or HF's reads up to about 200i cm⁻¹. "}, "known_errors": ["Where 17 saddles from the same search were set against experiments, mostly for small molecules on silicon and metals, r²SCAN+rVV10's energy from the gas was off by 0.38 eV on average (70% of their mean size), and too low in 16. Against seven measured activation energies of eliminations from silanes, halodisilanes and germanes in the gas, r²SCAN+rVV10 with zero-point terms was off by 0.18 eV on average (8%), and missed our mark on the changes between like reactions (0.28 eV off, or about 100% of their mean size). On those molecules ωB97M-V (7%) and CCSD(T) (5%) met our marks. The highest step of one atom's removal didn't predict the measured activation energies of eight whole etches of Si and SiO₂, and missed our mark. Three of those, all by halogens or their atoms, had a stage for which no path to a stable product was found, and the other five were off by 0.8 eV on average (about 80%). These checks, and any counts of repeated searches, are from calculations in our DFT code, another code. The quickest 26 of 28 steps that were searched afresh in both codes had the same sort of outcome, though in one a search found only a part of the path. Their r²SCAN+rVV10 barriers and other energies differed by a mean 0.018 eV (under 2%), and by at most 0.05 eV but for two reaction energies (0.13 and 0.28 eV), whose searches probably found different products. The other 2 weren't compared.", "In a random 44 steps with a whole barrier, a harder search from another seed moved that by a mean 0.04 eV (3%), and lowered no highest saddle by over 0.05 eV, but in two it found only a barrier 0.3 or 0.5 eV (5 or 48%) higher. Of eight with a partial or stray path, it lowered one by 1.05 eV (75% of those barriers' mean). Of 11 with no barrier, it gave a saddle in one. ", "Energies are electronic ones, extrapolated to no smearing, with no zero-point, thermal or entropy terms and no spin–orbit coupling. They hold for this slab and coverage, and the slab's size wasn't varied for this case.", "A lower adsorbed form may still lie nearby. "], "reacting_bonds": {"mechanism_searched": "The reacting Si atom gains F, and the O atom from which it parts gains H. The proton goes by way of a second HF, which takes it and gives up one of its own.", "site_and_mechanism": "by a relay", "bonds_to_form": ["Si81–F105", "F107–H106", "O85–H108"], "bonds_to_break": ["F105–H106", "F107–H108", "Si81–O85"]}, "outcome": "One saddle was found on the path.", "values": [{"quantity": "barrier", "definition": "The energy of the saddle less that of the adsorbed complex. The path itself starts 0.10 eV above the latter, and no barrier between those two was calculated.", "eV": {"r²SCAN+rVV10": 0.95, "CCSD(T) on a cluster": 1.21, "HSE06-D3(BJ)": 1.05, "rev-vdW-DF2": 0.88, "RPBE": 1.14, "ωB97M-V on a cluster": 1.07}, "agreement": "The slab's 3 methods with dispersion span 0.17 eV, or 18% of r²SCAN+rVV10's value.", "zero_point_term_to_add_eV": {"r²SCAN+rVV10": -0.07}}, {"quantity": "saddle's energy from the gas", "definition": "The energy of the saddle less that of the reactants apart. It's negative where the saddle lies below the gas's level.", "eV": {"r²SCAN+rVV10": 0.2, "CCSD(T) on a cluster": 0.67, "HSE06-D3(BJ)": 0.46, "rev-vdW-DF2": 0.26, "RPBE": 0.96, "ωB97M-V on a cluster": 0.49}, "agreement": "The slab's 3 methods with dispersion agree on the sign, and span 0.26 eV, or 130% of r²SCAN+rVV10's value. RPBE, without dispersion, has the same sign as r²SCAN+rVV10.", "zero_point_term_to_add_eV": {"r²SCAN+rVV10": 0.07}}, {"quantity": "reverse barrier", "definition": "The energy of the saddle less that of the path's end.", "eV": {"r²SCAN+rVV10": 0.53, "CCSD(T) on a cluster": 0.75, "HSE06-D3(BJ)": 0.57, "rev-vdW-DF2": 0.38, "RPBE": 0.45, "ωB97M-V on a cluster": 0.66}, "agreement": "The slab's 3 methods with dispersion span 0.19 eV, or 36% of r²SCAN+rVV10's value.", "zero_point_term_to_add_eV": {"r²SCAN+rVV10": -0.09}}, {"quantity": "adsorption energy", "definition": "The energy of the adsorbed complex less that of the reactants apart. It's negative where the gas binds, before it reacts. Only places near the reacting sites were searched.", "eV": {"r²SCAN+rVV10": -0.74, "CCSD(T) on a cluster": -0.54, "HSE06-D3(BJ)": -0.6, "rev-vdW-DF2": -0.61, "RPBE": -0.18, "ωB97M-V on a cluster": -0.58}, "agreement": "The slab's 3 methods with dispersion agree on the sign, and span 0.14 eV, or 19% of r²SCAN+rVV10's value. RPBE, without dispersion, has the same sign as r²SCAN+rVV10.", "zero_point_term_to_add_eV": {"r²SCAN+rVV10": 0.15}}, {"quantity": "reaction energy", "definition": "The energy of the products apart less that of the reactants apart. It's negative where the step releases energy. The surface after was relaxed from this path's end, and may not be in its lowest form.", "eV": {"r²SCAN+rVV10": 0.03, "CCSD(T) on a cluster": 0.2, "HSE06-D3(BJ)": 0.19, "rev-vdW-DF2": 0.19, "RPBE": 0.66, "ωB97M-V on a cluster": 0.14}, "agreement": "The slab's 3 methods with dispersion agree on the sign, and span 0.16 eV.", "zero_point_term_to_add_eV": {"r²SCAN+rVV10": 0.1}}, {"quantity": "reaction energy to the lowest product found", "definition": "The same equation's energy, to the lowest product of a separate search over sites and conformers, which a learned potential proposed and DFT relaxed. No path to that product was calculated. This case's series take this value. Its route or site: by a relay. In it O57 is bonded to H108 and Si53; Si81 is bonded to F101, F105, O78 and O85; F105 is bonded to Si81; H108 is bonded to O57.", "eV": {"r²SCAN+rVV10": -0.4, "HSE06-D3(BJ)": -0.25, "rev-vdW-DF2": -0.3, "RPBE": -0.03}, "agreement": "The slab's 3 methods with dispersion agree on the sign, and span 0.15 eV, or 38% of r²SCAN+rVV10's value."}, {"quantity": "reaction energy before anything leaves", "definition": "The energy of the path's end less that of the reactants apart.", "eV": {"r²SCAN+rVV10": -0.33, "CCSD(T) on a cluster": -0.09, "HSE06-D3(BJ)": -0.11, "rev-vdW-DF2": -0.12, "RPBE": 0.51, "ωB97M-V on a cluster": -0.17}, "agreement": "The slab's 3 methods with dispersion agree on the sign, and span 0.22 eV, or 67% of r²SCAN+rVV10's value. RPBE, without dispersion, has the opposite sign to r²SCAN+rVV10.", "zero_point_term_to_add_eV": {"r²SCAN+rVV10": 0.17}}, {"quantity": "desorption energy of what leaves", "definition": "The energy of the products apart less that of the path's end. It includes the surface's relaxation afterwards, and no barrier to it was searched for. In r²SCAN+rVV10 its surface after the step lies 0.43 eV above the lowest product found, so a better way to the gas may need up to that much less.", "eV": {"r²SCAN+rVV10": 0.35, "CCSD(T) on a cluster": 0.29, "HSE06-D3(BJ)": 0.31, "rev-vdW-DF2": 0.31, "RPBE": 0.14, "ωB97M-V on a cluster": 0.31}, "agreement": "The slab's 3 methods with dispersion agree on the sign, and span 0.04 eV, or 11% of r²SCAN+rVV10's value. RPBE, without dispersion, has the same sign as r²SCAN+rVV10.", "zero_point_term_to_add_eV": {"r²SCAN+rVV10": -0.07}}], "rate_constants": {"about": "log₁₀ of rates in s⁻¹ over one saddle at one site, by harmonic transition-state theory. Each takes its method's energies, and r²SCAN+rVV10's quantum vibrations of the atoms that the zero-point terms cover, with those under 50 cm⁻¹ raised to that. The spread is that of the methods with dispersion. It isn't the whole error, since tunnelling, other paths, anharmonic motion and the other atoms' entropy are left out. None is given where a barrier is too low for the theory, or from a molecule that the method binds by under 3kT. They haven't been checked against measurements, and aren't rates of growth or etching.", "tables": [{"of": "From the adsorbed complex over the saddle. The molecule can desorb instead, so this doesn't rank gases by how readily they react.", "rates": [{"celsius": 25, "log10_per_second": {"r²SCAN+rVV10": -3.2, "CCSD(T) on a cluster": -7.6, "HSE06-D3(BJ)": -5.0, "rev-vdW-DF2": -2.1, "RPBE": null, "ωB97M-V on a cluster": -5.3}, "spread_in_decades": 5.5}, {"celsius": 250, "log10_per_second": {"r²SCAN+rVV10": 2.8, "CCSD(T) on a cluster": 0.3, "HSE06-D3(BJ)": 1.8, "rev-vdW-DF2": 3.5, "RPBE": null, "ωB97M-V on a cluster": 1.7}, "spread_in_decades": 3.2}, {"celsius": 600, "log10_per_second": {"r²SCAN+rVV10": 5.9, "CCSD(T) on a cluster": 4.4, "HSE06-D3(BJ)": 5.3, "rev-vdW-DF2": 6.3, "RPBE": null, "ωB97M-V on a cluster": 5.2}, "spread_in_decades": 1.9}]}, {"of": "Backwards from the path's end over the saddle. The molecule can desorb instead, so this doesn't rank gases by how readily they react.", "rates": [{"celsius": 25, "log10_per_second": {"r²SCAN+rVV10": 4.6, "CCSD(T) on a cluster": 0.8, "HSE06-D3(BJ)": 3.9, "rev-vdW-DF2": 7.1, "RPBE": 6.0, "ωB97M-V on a cluster": 2.4}, "spread_in_decades": 6.3}, {"celsius": 250, "log10_per_second": {"r²SCAN+rVV10": 7.4, "CCSD(T) on a cluster": 5.3, "HSE06-D3(BJ)": 7.1, "rev-vdW-DF2": 8.9, "RPBE": null, "ωB97M-V on a cluster": 6.2}, "spread_in_decades": 3.6}, {"celsius": 600, "log10_per_second": {"r²SCAN+rVV10": 8.9, "CCSD(T) on a cluster": null, "HSE06-D3(BJ)": 8.7, "rev-vdW-DF2": 9.8, "RPBE": null, "ωB97M-V on a cluster": 8.2}}]}]}, "states": {"about": "All of these are r²SCAN+rVV10's, unless a key names another method. An atom's number is its place in the cell, and a bonded neighbour is any atom within about 1.3 times the sum of the covalent radii, which at a saddle can be a mere contact. Energies count from the surface before the step, with any arriving gas far away. An imaginary wavenumber is from DFT's curvature along a direction that the optimiser's model gave, so its size is roughly a lower limit. Stiff vibrations are the harmonic ones above 1300 cm⁻¹, of the atoms around the reacting bonds alone. A slab's gap and edges are those of the whole thin slab at its k-points, surface states and underside included, so they aren't the material's own. Where a molecule has no bound empty level, its LUMO is a state of its box. The dipole is the whole cell's, and is positive where its positive end is on top. Bader's charges are from VASP's smooth valence density, in basins that critic2 found, and in tests lay up to 0.23 e from those of our DFT code (about 6% of Si's, and 10% of H's). ", "in_order": [{"state": "the surface before the step", "is": "a minimum", "lengths_Å": {"Si81–O85": 1.61}, "bonded_neighbours_Å": {"Si81": "F101 1.57, O85 1.61, O78 1.61, O57 1.62", "O85": "Si81 1.61, Si61 1.61"}, "bader_charges_e": {"Si81": 3.26, "O85": -1.61}, "gap_eV": {"r²SCAN+rVV10": 7.07, "HSE06-D3(BJ)": 8.23}, "band_edges_from_the_vacuum_eV": {"r²SCAN+rVV10": {"highest_filled": -9.39, "lowest_empty": -2.33}, "HSE06-D3(BJ)": {"highest_filled": -10.3, "lowest_empty": -2.07}}, "dipole_e_Å": -1.08, "angles_deg": {"Si81–O85–Si61": 140}}, {"state": "the first arriving gas", "is": "a molecule of HF", "lengths_Å": {"F105–H106": 0.92}, "stiff_vibrations_per_cm": [4055], "bonded_neighbours_Å": {"F105": "H106 0.92", "H106": "F105 0.92"}, "bader_charges_e": {"F105": -0.77, "H106": 0.77}, "homo_lumo_gap_eV": {"r²SCAN+rVV10": 9.72, "HSE06-D3(BJ)": 10.73}}, {"state": "the second arriving gas", "is": "a molecule of HF", "lengths_Å": {"F107–H108": 0.92}, "stiff_vibrations_per_cm": [4055], "bonded_neighbours_Å": {"F107": "H108 0.92", "H108": "F107 0.92"}, "bader_charges_e": {"F107": -0.77, "H108": 0.77}, "homo_lumo_gap_eV": {"r²SCAN+rVV10": 9.72, "HSE06-D3(BJ)": 10.73}}, {"state": "the adsorbed complex", "is": "a minimum off the path, the lowest that was found with the gas whole, which may lie at another site", "energy_eV": -0.74, "lengths_Å": {"F107–H106": 1.64, "F105–H106": 0.94, "F107–H108": 0.94, "H108–F101": 1.72, "F105–Si83": 3.14}, "stiff_vibrations_per_cm": [3607, 3752], "bonded_neighbours_Å": {"Si83": "F103 1.57, O87 1.60, O77 1.61, O59 1.62", "F101": "Si81 1.60", "F105": "H106 0.94", "H106": "F105 0.94", "F107": "H108 0.94", "H108": "F107 0.94"}, "bader_charges_e": {"Si83": 3.27, "F101": -0.84, "F105": -0.79, "H106": 0.77, "F107": -0.79, "H108": 0.8, "sum over the atoms from the gas": -0.02}, "gap_eV": {"r²SCAN+rVV10": 7.03, "HSE06-D3(BJ)": 8.2}, "dipole_e_Å": -1.05}, {"state": "the path's start", "is": "a minimum", "energy_eV": -0.64, "lengths_Å": {"Si81–F105": 3.4, "F107–H106": 1.7, "O85–H108": 1.77, "F105–H106": 0.94, "F107–H108": 0.94, "Si81–O85": 1.63}}, {"state": "the saddle", "is": "a saddle", "energy_eV": 0.2, "lengths_Å": {"Si81–F105": 1.85, "F107–H106": 1.1, "O85–H108": 1.16, "F105–H106": 1.19, "F107–H108": 1.19, "Si81–O85": 1.75}, "angles_deg": {"H106–F105–Si81": 115, "O85–Si81–F105": 84, "F105–H106–F107": 155, "H108–F107–H106": 84, "F107–H108–O85": 164, "Si81–O85–H108": 112}, "imaginary_wavenumber_per_cm": 605, "stiff_vibrations_per_cm": [1412, 1718, 2116], "bonded_neighbours_Å": {"Si81": "F101 1.59, F105 1.85, O78 1.62, O57 1.68, O85 1.75", "O85": "H108 1.16, Si61 1.67, Si81 1.75", "F105": "H106 1.19, Si81 1.85", "H106": "F107 1.10, F105 1.19", "F107": "H106 1.10, H108 1.19", "H108": "O85 1.16, F107 1.19"}, "bader_charges_e": {"Si81": 3.28, "O85": -1.56, "F105": -0.81, "H106": 0.75, "F107": -0.74, "H108": 0.7}, "gap_eV": {"r²SCAN+rVV10": 6.87, "HSE06-D3(BJ)": 8.07}, "dipole_e_Å": -1.07}, {"state": "the path's end", "is": "a minimum", "energy_eV": -0.33, "lengths_Å": {"Si81–F105": 1.59, "F107–H106": 0.93, "O85–H108": 0.98, "F105–H106": 1.99, "F107–H108": 1.74, "Si81–O85": 2.47}, "stiff_vibrations_per_cm": [3543, 3915], "bonded_neighbours_Å": {"Si81": "F101 1.59, F105 1.59, O57 1.60, O78 1.61", "O85": "H108 0.98, Si61 1.61", "F105": "Si81 1.59", "H106": "F107 0.93", "F107": "H106 0.93", "H108": "O85 0.98"}, "bader_charges_e": {"Si81": 3.27, "O85": -1.5, "F105": -0.84, "H106": 0.82, "F107": -0.81, "H108": 0.71}, "gap_eV": {"r²SCAN+rVV10": 7.0, "HSE06-D3(BJ)": 8.16}, "dipole_e_Å": -0.78}, {"state": "the surface after the step", "is": "a minimum", "lengths_Å": {"Si81–F105": 1.58, "O85–H108": 0.96, "Si81–O85": 2.56}, "stiff_vibrations_per_cm": [3829], "bonded_neighbours_Å": {"Si81": "F105 1.58, F101 1.58, O57 1.61, O78 1.61", "O85": "H108 0.96, Si61 1.61", "F105": "Si81 1.58", "H108": "O85 0.96"}, "bader_charges_e": {"Si81": 3.27, "O85": -1.47, "F105": -0.83, "H108": 0.69}, "gap_eV": {"r²SCAN+rVV10": 7.03, "HSE06-D3(BJ)": 8.19}, "band_edges_from_the_vacuum_eV": {"r²SCAN+rVV10": {"highest_filled": -9.19, "lowest_empty": -2.15}, "HSE06-D3(BJ)": {"highest_filled": -10.1, "lowest_empty": -1.91}}, "dipole_e_Å": -0.92}, {"state": "the leaving gas", "is": "a molecule of HF", "lengths_Å": {"F107–H106": 0.92}, "stiff_vibrations_per_cm": [4045], "bonded_neighbours_Å": {"H106": "F107 0.92", "F107": "H106 0.92"}, "bader_charges_e": {"H106": 0.76, "F107": -0.76}, "homo_lumo_gap_eV": {"r²SCAN+rVV10": 9.72, "HSE06-D3(BJ)": 10.72}}]}, "structures": {"about": "Positions in Å of the reacting groups and the atoms that hold them, with the vacuum along +z. The minima and saddles are r²SCAN+rVV10's. The slab is periodic in its plane, so two bonded atoms may be printed a cell apart.", "the path's start": "O57 5.36 11.03 11.74; Si61 7.49 13.97 11.81; O78 3.92 13.12 12.35; Si81 5.19 12.25 12.79; O85 6.55 13.14 12.85; F101 5.00 11.70 14.24; F105 5.06 15.21 14.45; H106 5.75 14.91 15.02; F107 7.10 13.93 15.34; H108 7.01 13.47 14.52", "the saddle": "O57 5.52 11.37 11.63; Si61 7.51 13.98 11.77; O78 3.85 13.05 12.40; Si81 5.14 12.26 13.00; O85 6.61 13.20 12.94; F101 5.08 11.00 13.97; F105 4.83 13.22 14.54; H106 5.80 13.66 15.07; F107 6.85 13.97 15.13; H108 6.89 13.62 13.99", "the path's end": "O57 5.49 11.12 11.82; Si61 7.55 14.04 11.75; O78 3.84 13.05 12.46; Si81 4.69 11.80 13.03; O85 6.58 13.40 12.87; F101 3.65 10.70 13.50; F105 5.37 12.02 14.45; H106 6.66 12.88 15.71; F107 7.31 13.50 15.47; H108 6.88 13.50 13.79"}, "run_times": ["search for the lowest product with the learned potential PET-MAD and D3(BJ), 2 runs (106 to 108 atoms): 276 to 309 s each on 16 vCPUs (AMD EPYC).", "search for the step's paths with the learned potential PET-MAD and D3(BJ) (108 atoms): 3,436 s on 16 vCPUs (AMD EPYC).", "starts for a second search with the learned potential PET-MAD and D3(BJ) (108 atoms): 450 s on 8 vCPUs (AMD EPYC).", "searches for saddles and their ends with a learned potential, and not DFT (108 atoms): 36 s on one shared H100.", "single points on a second search's paths with the learned potential PET-MAD and D3(BJ) (108 atoms): 128 s on 4 vCPUs (AMD EPYC).", "first guesses at the step's saddles with the learned potential PET-MAD and D3(BJ) (106 atoms): 264 s on 16 vCPUs (AMD EPYC).", "relaxations with a learned potential, and not DFT (106 atoms): 40 s on one shared H100.", "checks of the proposed structures with the learned potential PET-MAD and D3(BJ) (106 atoms): 26 s on 8 vCPUs (AMD EPYC).", "search for adsorbed complexes with the learned potential PET-MAD and D3(BJ), 2 runs (108 atoms): 374 to 465 s each on 16 vCPUs (AMD EPYC, Intel Xeon).", "single points of a molecule or a capped cluster in HSE06-D3(BJ), ωB97M-V, r²SCAN+rVV10, in a triple-zeta basis, in PySCF, 7 runs (2 to 15 atoms): 10 to 165 s each on 8 vCPUs (AMD EPYC).", "CCSD(T) of a molecule or a capped cluster in a triple-zeta basis, with MP2 in a quadruple-zeta one, in PySCF, 3 runs (2 to 11 atoms): 5 to 99 s each on 8 vCPUs (AMD EPYC).", "CCSD(T) of a molecule or a capped cluster in a triple-zeta basis, with MP2 in a quadruple-zeta one, in PySCF, 4 runs (13 to 15 atoms): 143 to 555 s each on 16 vCPUs (AMD EPYC)."]}